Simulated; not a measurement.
{"formula": "URhIn", "space_group": "P-62m", "property": "surface energy and work function", "of": {"face": "(1 1 -2 1)", "terminations": ["half a plane of RhIn, with U at 0.46 Å beneath it as cut", "half a plane of RhIn, with 2 Rh at 1.35 Å beneath it as cut"]}, "method": {"name": "r²SCAN on a slab", "program": "dft", "known_error": "In our r²SCAN tests on four faces of Fe and Ni, work functions were 0.25 to 1.0 eV too low, and Fe's mean surface energy matched measurement; other magnets' are untested."}, "notes": ["The slab was started in the crystal's magnetic order, and no other was tried at the face.", "Its f electrons can settle in other orbitals than the crystal's, which isn't checked directly. In our tests that moved a metal's surface energy by about 0.1 J/m², and made an oxide's far too high.", "The surface stress is rough: in our test on one face of a metal, it went from 0.8 to 1.9 N/m with the mesh and the thickness.", "The moments are sizes, for each element's outermost atoms, however deep those lie. Each is within a sphere whose radius is about 0.4 of its atom's shortest bond, so a change in that bond at the face changes the value by that alone.", "The cut leaves half of one plane on each side, and a face that ends in a whole plane can have very different values.", "The cut breaks 14.2 U–In (3.19 to 3.37 Å), 10.6 U–Rh (2.96 to 3.13 Å), 8.5 Rh–In (2.72 to 2.85 Å) and 1.4 In–In (3.25 Å) bonds per nm², for the two new faces together.", "The slab's two sides differ, so its energy and stress are their means, and any pair of numbers is in the order of the terminations.", "The slab is bare and stoichiometric. A learned potential (PET-OMat) chose its cut and starting positions, from which r²SCAN relaxed it, with its middle held. A reconstruction may have been missed, and no other thickness was tried.", "The values leave out spin–orbit coupling.", "The remaining notes are on the crystal's structure and ground state.", "A partly filled 5f shell has several states in r²SCAN, and a calculation can end in one that is up to 0.1 eV per atom above the lowest, with another gap and another ranking of the magnetic orders. In our tests, r²SCAN's volumes for metals with moments on uranium ran from 4% too small to 7% too large.", "DFT can miss strong correlation in the 5f bands of uranium, so the real states at the Fermi level may be quite different.", "r²SCAN can give a metal moments that are too large, or that the real one lacks, and can choose the wrong order."], "caution": "Some of these results are doubtful; see the notes after them.", "values": {"mean_surface_energy_J_per_m2": 1.22, "work_function_eV": [3.71, 3.73], "mean_tensile_surface_stress_averaged_over_directions_N_per_m": 0.8, "outer_atoms_move_out_from_slab_middle_A": [{"Rh": -0.26, "In": 0.17}, {"Rh": -0.41, "In": 0.18}], "moment_within_spheres_of_topmost_atoms_μB": [{"U": 2.48}, {"U": 2.46}], "their_moment_within_spheres_in_the_crystal_μB": [{"U": 2.16}, {"U": 2.27}]}, "structure": {"cell": {"a": 7.492, "c": 3.949}, "sites": [["U", "3f", 0.4144, 0, 0], ["Rh", "1a", 0, 0, 0], ["Rh", "2d", "1/3", "2/3", 0.5], ["In", "3g", 0.749, 0, 0.5]], "relaxed_in": "r²SCAN", "starting_structure": "a calculated one from the Materials Project", "slab": {"atoms": 72, "thickness_A": 10.9, "surface_cell": {"a": 8.46, "b": 16.92, "gamma": 99.7}}}, "ground_state": {"method": "r²SCAN", "program": "dft", "energy_above_hull_meV_per_atom": 20, "magnetic_order": "antiferromagnetic"}, "notes_on_the_results": {"notes": ["Those differ slightly, which adds to the error of any difference between the runs, and can by itself fail a check.", "Relaxing forms new U–Rh bonds of 2.31 Å in place of severed ones.", "It moves Rh atoms by up to 1.0 Å, so the values are of a face that has rearranged, and may no longer end as it was cut.", "Another cut of this face gives 1.14 J/m², as the mean of its two sides.", "The remaining notes are on the crystal's structure and ground state.", "The ground state's moments on uranium are the spins alone, without the orbital moments that spin–orbit coupling brings. The real moments on uranium, and their order, may be quite different, and in many such metals they vanish.", "In its magnetic order, a distortion strains the crystal by up to 0.3% and shifts atoms by up to 0.04 Å, which is averaged out in the structure that is given."]}, "run_times": {"this_property": ["The learned potential PET-OMat, first guess at the structure, which DFT may not use (18 atoms): 7 s on 4 vCPUs (AMD EPYC).", "The learned potential PET-OMat, screening and relaxations of candidate slabs, 3 runs (at most 96 atoms): from 53 s (1 face) to 3.9 min (9 faces) on 16 vCPUs (AMD EPYC), summing to 6.5 min.", "r²SCAN relaxation in a fixed cell, with its SCF unconverged (36 atoms, 25 k-points, spin-polarised, cell with vacuum): 28 min on 16 vCPUs (AMD EPYC).", "r²SCAN relaxation in a fixed cell (36 atoms, 25 k-points, spin-polarised, cell with vacuum, 5 steps): 2.0 h on 32 vCPUs (AMD EPYC).", "r²SCAN single point, with its SCF unconverged (36 atoms, 49 k-points, spin-polarised, cell with vacuum): 45 min on 16 vCPUs (AMD EPYC).", "r²SCAN single point (36 atoms, 49 k-points, spin-polarised, cell with vacuum): 75 min on 32 vCPUs (Intel Xeon).", "r²SCAN single point, 6 runs (spin-polarised): from 3.5 min (18 atoms, 490 k-points) to 33 min (18 atoms, 680 k-points) on 16 vCPUs (AMD EPYC), summing to 69 min.", "r²SCAN single point, 2 runs (spin-polarised): 12 min (36 atoms, 336 k-points) and 36 min (72 atoms, 28 k-points, cell with vacuum) on 32 vCPUs.", "r²SCAN relaxation in a fixed cell (72 atoms, 15 k-points, spin-polarised, cell with vacuum, 20 steps): 72 min on 32 vCPUs (AMD EPYC).", "r²SCAN relaxation in a fixed cell, 3 runs (spin-polarised, cell with vacuum): from 6.1 min (36 atoms, 25 k-points, 5 steps) to 63 min (36 atoms, 25 k-points, 42 steps) on 16 vCPUs (AMD EPYC), summing to 79 min.", "Together these used 229 vCPU-hours.", "These runs were for 5 cuts of its faces together."]}}